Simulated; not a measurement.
{"formula": "PtV2S6", "space_group": "C2/m", "property": "Bader charges", "method": {"name": "r²SCAN+rVV10, with Bader's analysis of the density", "program": "our DFT code", "known_error": "In our tests on over 100 crystals, our DFT code's and VASP's mean charges of an element differed by 0.01 e in the median, and by about 0.3 e at most, in perchlorates, where our DFT code's match a calculation with all the electrons."}, "notes": ["Sites are numbered by element in the order of the structure's list, and are given only where an element's atoms differ by 0.05 e or more.", "A Bader charge is not an oxidation state: in a salt it's usually smaller, and in an alloy it also counts how the atoms share the space.", "Our own script averages the atoms' charges, and gives any maximum of the density on a bond between two like atoms of a non-metal or metalloid to those atoms.", "Electrons between the atoms, as in an electride, count as an atom's unless the density has a maximum there.", "The values leave out spin–orbit coupling."], "structure": {"cell": {"a": 11.778, "b": 3.076, "c": 9.664, "beta": 115.46}, "sites": [["Pt", "2a", 0, 0, 0], ["V", "4i", 0.321, 0, 0.7063], ["S", "4i", 0.013, 0, 0.2473], ["S", "4i", 0.2179, 0, 0.1339], ["S", "4i", 0.3319, 0, 0.4554]], "relaxed_in": "r²SCAN+rVV10", "starting_structure": "a calculated one from the Alexandria database"}, "values": {"mean_charges_e": {"Pt": 0.22, "V": 1.58, "S": -0.56}, "charges_of_unlike_sites_e": {"S1": -0.54, "S2": -0.54, "S3": -0.61}, "mean_basin_volumes_Å3": {"Pt": 18.0, "V": 8.3, "S": 20.6}}, "ground_state": {"method": "r²SCAN+rVV10", "program": "our DFT code", "energy_above_hull_meV_per_atom": 86, "magnetic_order": "none"}, "run_times": {"this_property": ["Our DFT code, r²SCAN+rVV10 single point with Bader charges (9 atoms, 625 k-points): 15 s on 16 vCPUs (AMD EPYC)."]}}